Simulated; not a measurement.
{"material": "amorphous Co₇₀B₁₈Fe₁₂", "nominal_atomic_percent": {"B": 18.0, "Co": 70.0, "Fe": 12.0}, "how_its_cells_were_made": "The learned potential PET-OMat-S 1.0 cooled 4 melts of about 100 atoms (starting temperature 2600 to 2800 K) at 73 to 78 K/ps, with its pressure corrected to DFT's, to 45% of their starting temperature, and then to 300 K in a few ps. VASP, in r²SCAN at one k-point, with collinear spin from a ferromagnetic start, then relaxed each glass's atoms and volume at 0 K. So fast a quench leaves more disorder than a real glass has, and the composition may really crystallise or unmix.", "cell": "Number 3 of 4. One cell's values scatter about the glass's.", "atoms_in_the_cell": {"B": 18, "Co": 70, "Fe": 12}, "structure": {"method": "A learned potential's quench, relaxed in r²SCAN by VASP.", "cubic_cell_side_angstrom": 9.998, "positions_angstrom": {"B": [[6.76, 9.85, 1.94], [6.6, 5.77, 1.55], [5.77, 3.2, 3.14], [8.35, 4.3, 7.72], [6.94, 6.69, 6.53], [4.99, 1.23, 6.83], [8.04, 0.66, 1.1], [1.53, 5.21, 8.31], [3.11, 2.51, 8.65], [3.07, 1.71, 2.78], [9.8, 6.87, 0.98], [4.65, 8.21, 9.62], [9.76, 7.92, 6.85], [8.89, 1.4, 5.06], [0.6, 9.71, 9.87], [8.9, 4.01, 2.52], [1.46, 6.63, 1.95], [2.67, 8.91, 7.33]], "Co": [[6.23, 1.34, 0.35], [6.01, 8.3, 5.88], [2.66, 1.74, 4.79], [8.67, 7.02, 5.42], [9.5, 5.06, 4.21], [4.17, 9.82, 5.5], [7.64, 8.37, 3.81], [8.6, 1.23, 7.1], [6.59, 2.84, 6.76], [2.88, 0.99, 7.22], [9.25, 9.43, 5.45], [3.07, 5.01, 1.29], [1.14, 6.58, 5.22], [9.31, 3.25, 5.9], [8.8, 0.49, 9.29], [3.33, 9.79, 3.32], [1.77, 3.25, 7.37], [6.5, 4.88, 8.56], [2.3, 7.64, 3.51], [2.7, 5.38, 6.71], [9.71, 7.98, 9.24], [0.64, 9.65, 7.7], [5.56, 3.88, 1.04], [9.94, 8.05, 3.55], [0.0, 0.79, 1.52], [1.63, 3.83, 5.08], [9.78, 2.54, 3.6], [3.53, 7.56, 6.0], [1.44, 7.25, 7.59], [5.03, 1.58, 2.34], [5.8, 9.77, 3.68], [3.74, 3.55, 3.24], [7.59, 4.88, 5.91], [3.66, 6.95, 8.36], [0.75, 1.43, 5.98], [7.55, 2.81, 9.11], [1.59, 2.9, 2.2], [4.65, 9.15, 7.73], [5.06, 1.88, 4.76], [7.99, 8.84, 7.5], [7.11, 4.61, 3.11], [7.73, 6.76, 0.06], [5.14, 2.7, 8.62], [8.6, 8.7, 1.43], [0.11, 5.19, 6.81], [8.42, 6.46, 2.47], [1.69, 6.44, 9.92], [9.71, 2.9, 8.27], [6.25, 7.74, 1.99], [4.59, 7.83, 3.8], [9.66, 5.26, 9.28], [7.94, 4.52, 0.77], [8.38, 6.45, 7.8], [6.51, 0.71, 8.07], [5.17, 6.25, 0.2], [1.46, 1.44, 9.26], [6.1, 7.33, 8.26], [5.12, 5.7, 6.71], [1.88, 5.21, 3.3], [3.46, 7.51, 1.4], [3.64, 5.66, 4.65], [1.64, 3.81, 9.79], [1.07, 8.51, 1.45], [4.14, 0.66, 9.38], [0.99, 0.26, 3.55], [5.5, 4.24, 4.88], [6.94, 0.48, 5.6], [7.4, 2.67, 4.47], [0.34, 4.99, 1.6], [4.87, 5.69, 2.66]], "Fe": [[7.52, 2.44, 2.03], [1.68, 9.11, 5.5], [8.37, 0.48, 3.3], [6.4, 6.43, 4.45], [6.73, 9.01, 9.79], [3.79, 4.64, 8.88], [2.5, 8.83, 9.38], [3.98, 3.25, 6.5], [4.73, 9.44, 1.31], [3.57, 2.63, 0.73], [9.61, 2.84, 0.65], [2.38, 0.47, 1.25]]}}, "density": {"method": "The volume that VASP's r²SCAN gave after the learned potential's quench.", "known_error": "Against 31 measured amorphous metals it was 3% high on average, and its root-mean-square error in a change was 9%.", "g_per_cm3": 8.29}}